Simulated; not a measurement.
{"fragment": "H", "formula": "H", "covered_by": "H*, 12 in the cell, or 8.1 a nm²", "face": "CoSi₂(111)", "about": "Part of a network of reactions for the thermal atomic layer deposition of CoSi2 on itself. The slab was cut from the crystal at rev-vdW-DF2's lattice (a = 5.349 Å), and is 10.7 Å thick, with its lowest 50% of atoms held and Si outermost. In rev-vdW-DF2 it had the lowest surface energy of 18 endings of 9 low-index faces that aren't polar, each in its smallest cell, at chemical potentials midway between those of the film's equilibria with its two neighbouring solids. In rev-vdW-DF2's tests of this slab with Cl, CO and an adatom, a finer k-mesh than the energies' moved an energy of adsorption by up to 0.02 eV (1.6%), a wider cell (where the site was the same) by 0.01 eV (1.2%), and more held layers by 0.09 eV (7.5%), where the percentages are of those energies' mean size.", "method": "Plane-wave PAW DFT in our DFT code. rev-vdW-DF2 made the structures and vibrations, from starts that learned potentials proposed, and r²SCAN+rVV10, optB88-vdW and RPBE are single points on those structures. optB88-vdW is close kin to rev-vdW-DF2, so their agreement shows little. RPBE has no dispersion, so it binds large fragments too weakly, to the slab and to each other. A star marks what is adsorbed. Energies are electronic, with no zero-point energy unless they say so. PET-MAD ran with D3 dispersion. The slab is Co48Si96, with its lowest 72 atoms held, in a cell of 1.49 nm² by 25 Å, with a dipole correction. Its k-mesh is 2×2 shifted for structures and 3×3 shifted for energies, which are extrapolated from a Gaussian smearing of 0.2 eV. Each energy had a search for lower electronic states. rev-vdW-DF2's also tested for a magnet, and the other methods have spin only where it found one. In a bond or a structure the slab's atoms are marked (s) and the layer's (l), and z is from the slab's highest atom under the layer alone. Atoms count as bonded within 1.22 times the sum of their covalent radii plus 0.1 Å, and hollows of different stacking aren't told apart. Wavenumbers are with the slab held still, so by the reduced mass the stretch of a bond to one of its atoms is too low, by up to about half where that atom is much the lighter. The layer is held still too, so the stretch of a heavy atom's bond to one of its light atoms can be several times too low. The layer's copies are spectators, and whatever the equation names is added to them. Every structure has that same count, which stay whole on the slab but are arranged anew, and its energy is taken against the layer alone, as its own search arranged it, which needn't be the lowest way. What is added can squeeze the spectators into the rest of a small cell, which can cost more than on a wide face at this coverage. Only a metal atom that is added, bare or in a complex, may bond to spectators, and not if one of its ligands is their like. Any other bond to one counts as another species, and so as another step. Whether such a layer would form, or last at a process's temperature, isn't tested here.", "the_layer_alone_in_rev-vdW-DF2": {"copies_by_their_bonds": {"H to 1 Co and 1 Si": 12}}, "known_errors": ["Against 9 binding energies of H, O and small molecules on Ru, Rh and Ir, derived from measurements, the mean absolute error was 0.33 eV (29% of the mean size) in rev-vdW-DF2, 0.49 (43%) in r²SCAN+rVV10, 0.33 (29%) in optB88-vdW and 0.29 (25%) in RPBE. In rev-vdW-DF2, all of them were too strong. RPBE's error is mostly that of NH₃ and two alkanes, which it binds too weakly or not at all. In rev-vdW-DF2, 7 differences between them of over 0.2 eV (0.61 on average) were 25% off, and 100% had the right sign. So rev-vdW-DF2 missed our pass mark (0.2 eV and 25%, with differences under 50% off and 85% right in sign). Trends between faces are barely tested. No measured case had a halogen, a precursor or a large ligand, or was on Mo or a compound.", "That check is of clean faces. Among spectators only two values were checked, water's binding among O on Ru and CO's barrier to burning among O on Rh (with 0.44 of a layer, against the measured 0.5), and the mean absolute error was 0.18 eV (20% of the mean size) in rev-vdW-DF2, 0.33 (37%) in r²SCAN+rVV10, 0.18 (21%) in optB88-vdW and 0.27 (30%) in RPBE. These are too few for a pass.", "A lower arrangement may exist. A fragment that is no step's reactant has seldom had such a start.", "Of 161 random states and tops on covered faces, a search twice as long from another seed found one lower by over 0.1 eV for 29 (18%), by 1.12 eV at most, and only a higher one for 25. It found one for 1 of the 2 that had none.", "In 14 random cases with no spin in the narrower cells, VASP's r²SCAN+rVV10 gave the saddles' heights over their two ends within 0.008 eV of this program's on average (1.0% of their mean size), and 0.04 eV at worst."], "search": "The learned potential PET-MAD relaxed 68 starts, and then 32 changes to the lowest. Another learned potential relaxed the lowest again. DFT relaxed 4 of the proposed structures.", "reaction": "0.5 H2(g) → H*", "its_energy_eV": {"covered": {"rev-vdW-DF2": -0.4, "r²SCAN+rVV10": -0.38, "optB88-vdW": -0.5, "RPBE": -0.29, "range": "0.21 eV, 54% of their mean size (0.12 eV without RPBE)", "signs": "agree"}, "clean": {"rev-vdW-DF2": -0.35, "r²SCAN+rVV10": -0.5, "optB88-vdW": -0.31, "RPBE": -0.27}}, "rise_from_the_clean_face_eV": {"rev-vdW-DF2": -0.04, "r²SCAN+rVV10": 0.12, "optB88-vdW": -0.19, "RPBE": -0.02, "range": "0.31 eV, of values near zero (0.31 eV without RPBE)", "signs": "differ"}, "in_rev-vdW-DF2": {"bonded": "H to 1 Co and 1 Si", "bonded_on_the_clean_face": "H to 1 Co and 1 Si", "bonds_to_the_slab_Å": {"H1–Co(s)": [1.61], "H1–Si(s)": [1.72]}, "bader_charge_e": -0.42, "work_function_eV": {"the_layer_alone": 4.3, "with_it": 4.5}, "wavenumbers_cm-1": "475 902 1496", "to_the_nearest_spectators_Å": ["H1–H(l) 3.37", "H1–H(l) 3.77", "H1–H(l) 3.87"], "structure_Å": "H1 0.00 0.00 0.95; Co(s) -0.44 -0.63 -0.47; Si(s) 0.68 1.26 0.01; H(l) -1.20 3.15 0.94; H(l) 3.24 1.93 0.92; H(l) -3.35 1.93 0.91"}, "notes": ["Some of the clean face's values are from a cell of another width."], "run_times": ["a search for a fragment's layers with the learned potential PET-MAD (179 atoms): 4,039 s on 16 vCPUs (Intel Xeon).", "anneals by molecular dynamics, and relaxations with a learned potential, and not DFT (156 atoms): 36 s on one shared H100.", "relaxations with a learned potential, and not DFT, 2 runs (156 to 157 atoms): 1 s each on one shared H100.", "rev-vdW-DF2 relaxation of a slab in our DFT code, 8 runs (156 to 157 atoms): 59 to 229 s each on 16 vCPUs (AMD EPYC, Intel Xeon).", "rev-vdW-DF2 single point on a slab in our DFT code, with a search for lower electronic states, 4 runs (156 to 157 atoms): 34 to 1,711 s each on 16 vCPUs (AMD EPYC, Intel Xeon).", "a search for a fragment's poses with the learned potential PET-MAD (145 atoms): 85 s on 16 vCPUs (AMD EPYC).", "a search for a fragment's poses among spectators with the learned potential PET-MAD (157 atoms): 420 s on 16 vCPUs (Intel Xeon).", "r²SCAN+rVV10 single point on a slab in our DFT code, with a search for lower electronic states, 2 runs (156 to 157 atoms): 231 to 319 s each on 16 vCPUs (AMD EPYC).", "optB88-vdW single point on a slab in our DFT code, with a search for lower electronic states, 2 runs (156 to 157 atoms): 193 to 256 s each on 16 vCPUs (Intel Xeon).", "RPBE single point on a slab in our DFT code, with a search for lower electronic states, 2 runs (156 to 157 atoms): 87 to 130 s each on 16 vCPUs (Intel Xeon).", "rev-vdW-DF2 force constants of an adsorbate by finite differences in our DFT code (157 atoms): 283 s on 16 vCPUs (Intel Xeon)."]}